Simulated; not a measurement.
{"formula": "Mg3Co2In7", "space_group": "C2/c", "property": "electric field gradients and quadrupole couplings", "method": {"name": "r²SCAN", "program": "dft", "known_error": "In our tests on 74 crystals, none a known magnet or with a U, 83 quadrupole couplings lay typically 10% from the measured ones, but small ones can be far off, and in four salts with nearly degenerate d orbitals Fe's Mössbauer splittings were mostly 1.6 to 3 times too large."}, "notes": ["The gradients are for atoms at rest. Vzz is the tensor's principal value of largest size. A coupling is the size of eQVzz/h, for the isotope's tabulated quadrupole moment Q (Stone, IAEA, INDC(NDS)-0833, 2021). A site's number counts its element's sites in the structure's order.", "Spin–orbit coupling is left out, which can move the gradients at and beside In. In our tests it moved some heavy elements' by next to nothing, and Bi's in Bi₂Se₃ by over half.", "The gradients are those of the magnetic state, whose order, uneven filling of the orbitals or slight distortion can give a site a gradient or an asymmetry that the structure's symmetry forbids. Where it makes a site's atoms differ, the largest is given. An NQR line leaves out the hyperfine field of that order, which would split it.", "The remaining notes are on the crystal's structure and ground state.", "r²SCAN puts the magnetic metals Cr, Fe and Co too low in energy beside many of their compounds, so one that has been made can seem unstable, most of all where that element is among its competing phases.", "r²SCAN can give a metal moments that are too large, or that the real one lacks, and can choose the wrong order."], "caution": "Some of these results are doubtful; see the notes after them.", "structure": {"cell": {"a": 9.826, "b": 10.256, "c": 10.136, "beta": 91.39}, "sites": [["Mg", "4e", 0, 0.1857, 0.25], ["Mg", "8f", 0.2052, 0.446, 0.3024], ["Co", "8f", 0.2441, 0.2706, 0.8514], ["In", "4e", 0, 0.7709, 0.25], ["In", "8f", 0.0696, 0.3755, 0.023], ["In", "8f", 0.1206, 0.0756, 0.9835], ["In", "8f", 0.2346, 0.3373, 0.6057]], "relaxed_in": "r²SCAN", "starting_structure": "a guess, made by putting other elements into another crystal's structure, and relaxing or resizing it with learned potentials"}, "values": {"sites": {"Mg1": {"Vzz_1e21_V_per_m2": -2.76, "asymmetry": 0.27, "isotope": "25Mg", "quadrupole_coupling_size_MHz": 13.3, "highest_NQR_line_MHz": 3.93}, "Mg2": {"Vzz_1e21_V_per_m2": -2.19, "asymmetry": 0.61, "isotope": "25Mg", "quadrupole_coupling_size_MHz": 10.5, "highest_NQR_line_MHz": 2.97}, "Co": {"Vzz_1e21_V_per_m2": -1.4, "asymmetry": 0.69, "isotope": "59Co", "quadrupole_coupling_size_MHz": 14.2, "highest_NQR_line_MHz": 2.9}, "In1": {"Vzz_1e21_V_per_m2": -22.4, "asymmetry": 0.31, "Vzz_axis": "towards a neighbouring Co", "isotope": "115In", "quadrupole_coupling_size_MHz": 418, "highest_NQR_line_MHz": 69.2}, "In2": {"Vzz_1e21_V_per_m2": 14.8, "asymmetry": 0.16, "Vzz_axis": "at 86° to its shortest bond (to Co)", "isotope": "115In", "quadrupole_coupling_size_MHz": 276, "highest_NQR_line_MHz": 45.8}, "In3": {"Vzz_1e21_V_per_m2": 10.5, "asymmetry": 0.64, "Vzz_axis": "at 87° to its shortest bond (to Co)", "isotope": "115In", "quadrupole_coupling_size_MHz": 197, "highest_NQR_line_MHz": 31.6}, "In4": {"Vzz_1e21_V_per_m2": -15.4, "asymmetry": 0.57, "Vzz_axis": "towards a neighbouring Co", "isotope": "115In", "quadrupole_coupling_size_MHz": 287, "highest_NQR_line_MHz": 46.5}}}, "ground_state": {"method": "r²SCAN", "program": "dft", "energy_above_hull_meV_per_atom": 36, "magnetic_order": "ferromagnetic"}, "notes_on_the_results": {"notes": ["By Löwdin's projections, In1's p orbital along the axis of Vzz holds 0.89 electrons, and the two across it 0.63 each on average; In2's p orbital along the axis of Vzz holds 0.63 electrons, and the two across it 0.90 each on average; In4's p orbital along the axis of Vzz holds 0.95 electrons, and the two across it 0.77 each on average. These counts move charge from anions to cations, so they compare only between sites with like neighbours, and to about 0.03 electron. In our tests such counts followed large changes of a gradient, but not always those of about 10%.", "At Mg1, Mg2 and Co, a coarser mesh of k-points may change the gradient by up to a quarter, or by 0.04 × 10²¹ V/m² where it is small."]}, "run_times": {"this_property": ["r²SCAN single point with electric field gradients, 2 runs (24 atoms, spin-polarised): 1.9 min (192 k-points) and 6.4 min (405 k-points) on 16 vCPUs.", "r²SCAN single point (24 atoms, 192 k-points, spin-polarised): 5.3 min on 16 vCPUs (Intel Xeon).", "Together these used 3.6 vCPU-hours."]}}